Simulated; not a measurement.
{"formula": "Hg3AsS4Cl", "space_group": "P6_3mc", "property": "relaxed structure and ground state", "method": {"name": "BEEF-vdW", "program": "VASP 6.6.1", "in_general": "The crystal is relaxed with density functional theory in VASP, a plane-wave PAW code, using BEEF-vdW, a nonlocal van der Waals functional that was trained on molecules, solids and surfaces, with spin. DFT starts from a learned potential's guess (PET-MAD or PET-OMat) where that lies near the starting structure, and from the starting structure too where the guess goes far. A few collinear magnetic orders are tried wherever a moment survives, and the relaxation keeps the starting symmetry unless such an order lowers it. All this is at 0 K, for perfectly ordered crystals, without zero-point energy, spin–orbit coupling or a Hubbard U. VASP gives the energies, forces and stresses, and our own optimiser moves the atoms and the cell, with the stress corrected for the finite cutoff."}, "structure": {"cell": {"a": 7.643, "c": 9.87}, "sites": [["Hg", "6c", 0.4977, 0.5023, 0], ["As", "2a", 0, 0, 0.0088], ["S", "2b", "1/3", "2/3", 0.1268], ["S", "6c", 0.1482, 0.8518, 0.3857], ["Cl", "2b", "1/3", "2/3", 0.6978]], "relaxed_in": "BEEF-vdW", "starting_structure": "a measured one from the Crystallography Open Database", "before_relaxation": {"space_group": "P6_3mc", "cell": {"a": 7.431, "c": 9.003}, "sites": [["Hg", "6c", 0.4959, 0.5041, 0], ["As", "2a", 0, 0, 0.0227], ["S", "2b", "1/3", "2/3", 0.1387], ["S", "6c", 0.1486, 0.8514, 0.3859], ["Cl", "2b", "1/3", "2/3", 0.7193]]}}, "values": {"volume_Å3_per_atom": 27.74, "density_g_per_cm3": 5.59, "formation_energy_eV_per_atom": -0.182, "band_gap_eV": 1.53, "least_direct_gap_eV": 1.77, "magnetic_order": "none"}, "measured": ["Measured at an unlisted temperature: a = 7.431 Å and c = 9.003 Å (Inorganic Chemistry, 2000; COD 4321633). The relaxed volume is 16.0% larger. In the measured cell, the relaxed fractional coordinates put every atom within 0.15 Å of its measured place."], "notes_on_the_results": {"notes": ["Relaxed Hg₃AsS₄Cl: space group P6_3mc, 18 atoms in the primitive cell, 27.74 Å³ per atom, 5.59 g/cm³", "Neighbours: Hg has 3 S (1 at 2.51 and 2 at 2.61 Å) and 1 Cl at 2.97 Å [HgS₃Cl, with angles of 90, 109 and 123°]. As has 3 S at 2.31 Å [AsS₃ trigonal pyramid]. S1 has 3 Hg at 2.51 Å. S2 has 1 As at 2.31 Å and 2 Hg at 2.61 Å. Cl has 3 Hg at 2.97 Å. The shortest Hg–Hg distance is 3.77 Å.", "The strongest bonds, judged by their lengths, form layers, and the shortest contact between those is S–S at 3.54 Å.", "Formation energy: −0.182 eV per atom, from fcc Hg (space group Fm-3m, not its usual form; BEEF-vdW hardly binds mercury, so this is a much expanded insulator, and not the metal), grey As (space group R-3m), orthorhombic S₈ (space group Fddd) and Cl₂ molecules.", "Magnetism: no moments survive from a start with parallel spins.", "Band gap (BEEF-vdW): 1.53 eV, indirect, from K to Γ. The least direct gap is 1.77 eV, at Γ."]}, "run_times": {"this_calculation": ["The learned potential PET-MAD, first guess at the structure, which DFT may not use (18 atoms): 10 s on 4 vCPUs (AMD EPYC).", "VASP, BEEF-vdW single point (18 atoms, 18 k-points, spin-polarised, light settings): 82 s on 32 vCPUs (Intel Xeon).", "The learned potential PET-OMat, finite-difference Hessian to precondition DFT's relaxation, 2 runs (18 atoms): 9 to 10 s each on 4 vCPUs (AMD EPYC).", "VASP, BEEF-vdW relaxation, 2 runs (18 atoms): 4.4 min (48 k-points, 3 steps) and 8.3 min (18 k-points, 6 steps) on 32 vCPUs (AMD EPYC).", "VASP, BEEF-vdW single point with band energies (18 atoms, 3×3×3 k-mesh, bands at 40 k-points): 2.8 min on 32 vCPUs (Intel Xeon).", "Together these used 9.0 vCPU-hours."]}}